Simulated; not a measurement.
{"formula": "Ta5Ni4P4", "space_group": "I4/m", "property": "surface energy and work function", "of": {"face": "(1 0 0)", "termination": "P, with Ta at 0.64 Å beneath it as cut"}, "method": {"name": "r²SCAN on a slab", "program": "dft", "known_error": "In our r²SCAN tests, work functions were 0.2 eV too low on average and up to 0.7 (37 faces of 16 crystals), and five elements' mean surface energies within 21% of measurement; compounds' are untested."}, "notes": ["The slab has no spin, so any moment that Ni would take up at the face is left out.", "The surface stress is rough: in our test on one face of a metal, it went from 0.8 to 1.9 N/m with the mesh and the thickness.", "The cut isn't flat, but goes round some atoms.", "The cut breaks 23.1 Ta–Ni (2.77 to 2.89 Å), 17.3 Ni–P (2.19 to 2.23 Å), 11.5 Ta–P (2.70 Å) and 11.5 Ta–Ta (3.12 Å) bonds per nm², for the two new faces together.", "The slab is bare and stoichiometric. A learned potential (PET-OMat) chose its cut and starting positions, from which r²SCAN relaxed it. A reconstruction may have been missed, and no other thickness was tried.", "The values leave out spin–orbit coupling."], "values": {"surface_energy_J_per_m2": 2.49, "work_function_eV": 4.3, "tensile_surface_stress_averaged_over_directions_N_per_m": 3.2, "outer_atoms_move_out_from_slab_middle_A": {"P": -0.03}}, "structure": {"cell": {"a": 9.891, "c": 3.502}, "sites": [["Ta", "2a", 0, 0, 0], ["Ta", "8h", 0.3052, 0.3685, 0], ["Ni", "8h", 0.1107, 0.5866, 0], ["P", "8h", 0.0549, 0.2596, 0]], "relaxed_in": "r²SCAN", "starting_structure": "a calculated one from the Materials Project", "slab": {"atoms": 39, "thickness_A": 14.8, "surface_cell": {"a": 3.5, "b": 9.89, "gamma": 90.0}}}, "ground_state": {"method": "r²SCAN", "program": "dft", "energy_above_hull_meV_per_atom": 0, "magnetic_order": "none"}, "notes_on_the_results": {"notes": ["Another cut of this face gives 2.65 J/m²."]}, "run_times": {"this_property": ["The learned potential PET-OMat, first guess at the structure, which DFT may not use (13 atoms): 11 s on 4 vCPUs (Intel Xeon).", "The learned potential PET-OMat, screening and relaxations of candidate slabs, 4 runs (at most 112 atoms): from 28 s (1 face) to 5.4 min (15 faces) on 16 vCPUs, summing to 7.4 min.", "r²SCAN relaxation in a fixed cell (26 atoms, 55 k-points, cell with vacuum, 5 steps): 2.9 min on 4 vCPUs (Intel Xeon Platinum 8488C).", "r²SCAN relaxation in a fixed cell (78 atoms, 16 k-points, cell with vacuum, 6 steps): 72 s on 16 vCPUs (AMD EPYC).", "r²SCAN relaxation in a fixed cell (39 atoms, 44 k-points, cell with vacuum, 6 steps): 4 s on one H100 GPU.", "r²SCAN single point, 5 runs: from 92 s (13 atoms, 1,280 k-points) to 11 min (78 atoms, 36 k-points, cell with vacuum) on 4 vCPUs, summing to 19 min.", "r²SCAN single point (13 atoms, 1,368 k-points): 60 s on 16 vCPUs (AMD EPYC).", "r²SCAN relaxation in a fixed cell (78 atoms, 22 k-points, cell with vacuum, 5 steps): 1.9 min on 16 vCPUs (AMD EPYC).", "r²SCAN single point, 2 runs: 90 s (78 atoms, 48 k-points, cell with vacuum) and 91 s (26 atoms, 672 k-points) on 16 vCPUs (AMD EPYC).", "Together these used 5.4 vCPU-hours and 4 s of an H100.", "These runs were for 4 cuts of its faces together."]}}